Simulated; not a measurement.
{"material": "amorphous SiO₂/largely crystalline HfO₂ with an oxide layer of 75% Y and 25% B", "family": "dipole layers between amorphous silica and largely crystalline hafnia", "design": {"dopant": "Y", "codopant": "B", "share": 25}, "added_cations_1e14_per_cm2": {"B": 1.81, "Y": 5.44}, "method": "Learned potentials made this structure. NEP89 quenched the two films, and PET-MAD relaxed them, and then, with every mass set to 25 u, melted the middle of the stack at 5000 K, held it at 3200 K for 4.5 ps, cooled it to 1400 K in 9 ps and then to 100 K, and relaxed it. r²SCAN at 500 eV (PAW, Γ point, dipole correction) then relaxed it for up to 12 steps, towards 0.12 eV/Å. Atoms tagged 0 stayed where the potentials put them, and those tagged 2 moved as one body. The undoped stacks' and crystalline oxides' values were calculated beforehand in the DFT code, with the same PAW files. A threshold shift is the vacuum step of a blank, which is the same stack with a layer of HfO₂, less this stack's.", "check_against_measurements": "This method missed its check: for six elements, differences between mean shifts were 0.32 V off, where 0.25 was allowed and predicting no change gives 0.44. That supports a large change's direction, and not its size. The other quantities are unchecked. No measured shift was compared for B. Measured with Y alone, in other stacks: −0.14 V for 0.1 nm of its oxide, and −0.22 V for 0.7 nm (Zheng et al., IEEE Transactions on Electron Devices, 2022).", "limits": "There is no silicon channel, gate metal or fixed charge, and the layer was put at the interface by hand. The potentials have no explicit long-range electrostatics. PET-MAD's energies favour large dipoles more than r²SCAN's do, so it probably exaggerates differences between layers. The slab's free faces can set its gap. The melt's height is fixed by an assumed volume for each oxide, which the added thickness mostly repeats.", "note": "This is one small glass. Its step scatters from glass to glass by 0.6 to 1.2 V, depending on the layer, so only the mean of many is a prediction. A state's shares are as the DFT code divides it among the atoms, and another division would give other shares.", "zero_of_the_shifts": "The blank only adds HfO₂ to HfO₂, which should shift nothing, yet its vacuum step lies 0.26 ± 0.05 V from that of the stack with no layer, for an unknown cause. So the zero of these shifts is unsure by about that much, and those from the blank were mostly more negative than the measured ones.", "threshold_shift_of_all_cells_V": {"mean": -0.289, "standard_error": 0.069, "cells": 127, "mean_from_the_stack_with_no_layer": -0.021}, "r2SCAN": {"vacuum_step_hafnia_less_silica_eV": -1.247, "slab_gap_eV": 4.494, "highest_filled_state_shares": {"Si": 0.0, "O": 0.95, "Hf": 0.04, "Y": 0.01, "B": 0.0}, "lowest_empty_state_shares": {"Si": 0.0, "O": 0.4, "Hf": 0.6, "Y": 0.0, "B": 0.0}, "threshold_shift_V": -0.447, "largest_force_left_eV_per_angstrom": 0.165, "dopants": {"B": {"effective_coordination_number": 2.98, "oxygen_bond_angstrom": 1.373, "share_of_its_oxygens_on_Si": 0.0, "share_of_its_oxygens_on_Hf": 1.0}, "Y": {"effective_coordination_number": 5.61, "oxygen_bond_angstrom": 2.264, "share_of_its_oxygens_on_Si": 0.4, "share_of_its_oxygens_on_Hf": 0.83}}, "Si_O_Si_bridges": 41, "oxygens_on_one_Si": 14, "O_O_bonds": 0}, "structure_from_the_learned_potentials": {"cell_angstrom": [10.5, 10.5, 29.0], "elements": "Si O O O O O Si O O O O O Si Si O Si O O O Si O O O Si O Si Si Si O O Si Si O Si Si Si O O O Si Si O Si O O Si O O O O O Si O Si O O O O Si O Si O Si O O O O O O O O O O O O O O O Hf Hf O O O O O Hf Hf Hf Hf O O O O O O O Hf O Hf Hf O Hf O Hf Hf O O O O O Hf O O O O O O Hf O O O Hf O O Hf Hf O Hf O O Hf O Hf Hf O Hf O O O O O O Hf Hf O Y B O O O B Y O O Y O O Y O Y O O Y O", "tags": "11011111001111111000010010000111011000100000100000101010101000101110011111122212122121211121221121222221222111211212211212111112221221221112221111111111111111111111", "positions_angstrom": [[9.874, 0.825, 11.47], [2.331, 8.215, 12.397], [5.498, 1.942, 7.787], [5.132, 8.441, 12.051], [0.13, 1.196, 12.867], [3.648, 8.247, 9.768], [2.655, 7.003, 9.383], [0.301, 3.831, 13.843], [8.62, 5.064, 6.687], [3.021, 6.167, 7.994], [4.805, 9.746, 14.657], [6.757, 4.349, 11.155], [4.933, 8.916, 10.5], [6.106, 3.54, 12.417], [0.786, 6.1, 12.525], [4.636, 5.826, 14.138], [5.902, 8.741, 16.768], [2.45, 4.68, 5.784], [6.457, 4.384, 8.016], [3.416, 8.642, 6.248], [3.221, 0.674, 7.427], [8.228, 5.665, 9.286], [1.993, 8.897, 7.044], [6.089, 3.212, 6.965], [7.72, 5.211, 16.468], [8.752, 9.887, 7.309], [2.376, 6.126, 6.479], [6.188, 8.374, 7.799], [5.011, 3.895, 5.961], [3.515, 1.832, 9.862], [2.272, 6.616, 12.243], [4.048, 1.273, 11.286], [9.232, 0.253, 6.01], [8.002, 5.398, 10.899], [10.13, 5.071, 13.016], [0.744, 7.982, 7.571], [3.233, 3.182, 7.78], [9.786, 8.64, 7.482], [1.148, 7.588, 9.106], [7.53, 5.58, 7.803], [8.826, 3.444, 6.588], [0.48, 1.343, 7.627], [0.002, 1.269, 6.068], [3.533, 9.895, 5.218], [3.219, 6.014, 13.411], [3.462, 3.5, 6.18], [7.404, 2.807, 6.117], [4.726, 8.61, 7.182], [8.807, 0.345, 8.629], [3.287, 2.171, 5.274], [2.842, 0.857, 12.302], [3.953, 1.818, 8.329], [0.042, 9.826, 11.211], [2.821, 0.724, 5.821], [2.68, 6.109, 10.741], [9.991, 2.781, 5.661], [4.936, 2.456, 11.96], [9.069, 2.975, 8.13], [5.631, 8.788, 13.577], [6.768, 6.92, 7.381], [9.789, 1.638, 8.688], [0.836, 6.633, 6.641], [5.328, 10.164, 16.238], [7.237, 9.408, 7.135], [4.916, 0.014, 10.73], [10.204, 1.824, 10.235], [9.287, 4.694, 11.675], [3.229, 7.18, 5.567], [1.272, 0.677, 5.307], [7.812, 6.854, 11.539], [5.372, 4.658, 13.347], [6.146, 8.579, 9.44], [0.953, 5.403, 19.315], [9.056, 5.166, 20.181], [9.167, 1.792, 20.107], [10.16, 5.292, 23.733], [2.103, 5.297, 23.772], [7.671, 3.549, 21.964], [1.236, 9.747, 12.914], [0.955, 0.042, 23.353], [8.223, 7.936, 16.026], [10.197, 3.541, 21.776], [2.104, 8.791, 23.772], [8.775, 6.906, 18.406], [4.904, 5.303, 23.714], [10.34, 0.212, 19.587], [3.535, 8.796, 22.238], [0.001, 3.506, 19.513], [4.987, 6.919, 19.656], [9.192, 8.896, 20.1], [4.906, 1.803, 23.716], [6.695, 0.506, 18.81], [10.197, 7.043, 21.776], [4.946, 7.048, 21.755], [1.183, 1.774, 19.457], [6.514, 3.254, 18.431], [8.788, 5.299, 22.26], [6.091, 6.504, 18.004], [8.787, 1.799, 22.26], [0.955, 7.044, 23.354], [7.673, 7.051, 21.964], [6.196, 0.051, 23.348], [4.905, 8.8, 23.712], [2.447, 2.044, 17.577], [0.956, 3.543, 23.355], [2.417, 0.043, 21.954], [4.945, 3.546, 21.759], [1.207, 8.481, 19.329], [1.378, 0.341, 17.189], [3.723, 5.306, 20.149], [6.197, 3.55, 23.347], [6.236, 5.276, 20.066], [3.478, 8.897, 20.053], [7.345, 5.301, 23.777], [4.097, 1.745, 20.013], [2.419, 3.546, 21.957], [10.16, 8.799, 23.732], [6.513, 6.767, 16.113], [1.538, 0.069, 14.786], [2.106, 1.792, 23.772], [4.288, 0.214, 17.424], [6.197, 7.051, 23.344], [6.025, 8.666, 19.705], [9.018, 3.554, 18.119], [7.638, 5.104, 18.61], [10.003, 7.476, 15.359], [9.131, 0.192, 17.998], [3.536, 1.796, 22.24], [7.347, 1.802, 23.782], [7.669, 0.052, 21.966], [4.904, 3.651, 19.632], [7.344, 8.802, 23.778], [3.535, 5.298, 22.24], [4.977, 10.456, 19.488], [2.416, 7.046, 21.953], [8.787, 8.802, 22.258], [8.77, 2.142, 15.853], [2.735, 2.523, 15.719], [3.624, 3.655, 18.102], [4.944, 0.049, 21.759], [10.164, 1.793, 23.728], [10.195, 0.039, 21.773], [10.234, 6.978, 19.704], [7.824, 1.785, 17.642], [4.616, 5.709, 15.735], [8.617, 8.713, 12.024], [2.544, 8.233, 19.226], [0.528, 6.004, 16.3], [9.291, 5.853, 14.174], [5.648, 7.213, 14.138], [1.202, 10.083, 16.079], [7.893, 1.059, 14.167], [6.561, 0.753, 16.07], [7.16, 2.779, 13.324], [7.744, 8.919, 18.29], [8.358, 0.493, 11.868], [3.164, 7.291, 18.444], [2.298, 5.37, 17.523], [7.123, 9.376, 13.546], [9.691, 4.176, 15.962], [10.172, 8.652, 13.615], [0.69, 8.834, 16.17], [1.85, 2.232, 13.895], [0.981, 3.478, 17.53]]}, "structure_after_r2SCAN": {"cell_angstrom": [10.5, 10.5, 29.0], "elements": "Si O O O O O Si O O O O O Si Si O Si O O O Si O O O Si O Si Si Si O O Si Si O Si Si Si O O O Si Si O Si O O Si O O O O O Si O Si O O O O Si O Si O Si O O O O O O O O O O O O O O O Hf Hf O O O O O Hf Hf Hf Hf O O O O O O O Hf O Hf Hf O Hf O Hf Hf O O O O O Hf O O O O O O Hf O O O Hf O O Hf Hf O Hf O O Hf O Hf Hf O Hf O O O O O O Hf Hf O Y B O O O B Y O O Y O O Y O Y O O Y O", "tags": "11011111001111111000010010000111011000100000100000101010101000101110011111122212122121211121221121222221222111211212211212111112221221221112221111111111111111111111", "positions_angstrom": [[9.977, 0.562, 11.354], [2.463, 7.938, 12.492], [5.498, 1.942, 7.787], [5.088, 8.282, 11.888], [0.113, 0.903, 12.823], [3.593, 8.338, 9.678], [2.677, 7.024, 9.346], [0.465, 3.605, 13.467], [8.62, 5.064, 6.687], [3.021, 6.167, 7.994], [4.879, 9.607, 14.384], [6.738, 4.152, 11.029], [4.928, 8.888, 10.41], [6.182, 3.336, 12.334], [0.871, 5.887, 12.145], [4.674, 5.579, 14.009], [6.016, 8.526, 16.447], [2.45, 4.68, 5.784], [6.457, 4.384, 8.016], [3.416, 8.642, 6.248], [3.221, 0.674, 7.427], [8.226, 5.658, 9.271], [1.993, 8.897, 7.044], [6.089, 3.212, 6.965], [7.922, 4.946, 16.008], [8.752, 9.887, 7.309], [2.376, 6.126, 6.479], [6.188, 8.374, 7.799], [5.011, 3.895, 5.961], [3.531, 1.789, 9.858], [2.389, 6.382, 12.133], [4.08, 1.165, 11.243], [9.232, 0.253, 6.01], [7.962, 5.232, 10.839], [10.255, 4.873, 12.73], [0.744, 7.982, 7.571], [3.233, 3.182, 7.78], [9.786, 8.64, 7.482], [1.144, 7.555, 9.103], [7.53, 5.58, 7.803], [8.826, 3.444, 6.588], [0.48, 1.343, 7.627], [0.002, 1.269, 6.068], [3.533, 9.895, 5.218], [3.271, 5.576, 13.229], [3.462, 3.5, 6.18], [7.404, 2.807, 6.117], [4.726, 8.61, 7.182], [8.807, 0.345, 8.629], [3.287, 2.171, 5.274], [2.867, 0.628, 12.178], [3.953, 1.818, 8.329], [0.216, 9.6, 11.104], [2.821, 0.724, 5.821], [2.898, 6.066, 10.625], [9.991, 2.781, 5.661], [4.891, 2.356, 11.986], [9.069, 2.975, 8.13], [5.67, 8.589, 13.362], [6.768, 6.92, 7.381], [9.789, 1.638, 8.688], [0.836, 6.633, 6.641], [5.539, 9.97, 15.895], [7.237, 9.408, 7.135], [5.015, -0.025, 10.672], [10.284, 1.694, 10.225], [9.296, 4.507, 11.479], [3.229, 7.18, 5.567], [1.272, 0.677, 5.307], [7.731, 6.617, 11.599], [5.609, 4.466, 13.361], [6.163, 8.518, 9.416], [1.35, 5.106, 18.867], [9.376, 5.036, 19.638], [9.498, 1.486, 19.429], [10.525, 5.012, 23.194], [2.468, 5.018, 23.234], [8.036, 3.27, 21.426], [1.307, 9.464, 12.862], [1.32, -0.238, 22.814], [8.329, 7.76, 15.596], [10.562, 3.262, 21.237], [2.469, 8.512, 23.234], [9.482, 6.639, 17.563], [5.27, 5.024, 23.175], [10.79, -0.143, 18.974], [3.9, 8.517, 21.699], [0.423, 3.219, 19.009], [5.351, 6.682, 19.149], [9.555, 8.561, 19.558], [5.271, 1.523, 23.177], [7.054, 0.219, 18.394], [10.562, 6.764, 21.238], [5.311, 6.769, 21.217], [1.571, 1.515, 19.127], [6.94, 2.995, 18.017], [9.153, 5.02, 21.722], [6.724, 6.486, 17.648], [9.152, 1.52, 21.721], [1.32, 6.765, 22.816], [8.038, 6.772, 21.426], [6.561, -0.228, 22.809], [5.27, 8.521, 23.173], [2.895, 1.69, 17.27], [1.322, 3.264, 22.816], [2.782, -0.236, 21.416], [5.31, 3.267, 21.221], [1.595, 8.227, 18.867], [1.612, -0.02, 17.102], [4.093, 5.036, 19.606], [6.562, 3.271, 22.808], [6.563, 5.02, 19.522], [3.856, 8.623, 19.527], [7.71, 5.022, 23.238], [4.42, 1.476, 19.51], [2.784, 3.267, 21.419], [10.525, 8.52, 23.193], [6.778, 6.569, 15.698], [1.62, -0.153, 14.692], [2.472, 1.513, 23.233], [4.517, 0.052, 17.076], [6.562, 6.772, 22.806], [6.392, 8.415, 19.348], [9.407, 3.358, 17.663], [7.995, 4.838, 18.11], [10.222, 7.13, 15.331], [9.486, -0.21, 17.466], [3.901, 1.516, 21.702], [7.712, 1.523, 23.244], [8.034, -0.227, 21.427], [5.281, 3.374, 19.134], [7.71, 8.523, 23.239], [3.9, 5.019, 21.701], [5.345, 10.175, 19.064], [2.782, 6.767, 21.414], [9.152, 8.522, 21.72], [9.108, 1.848, 15.532], [3.096, 2.092, 15.388], [4.035, 3.333, 17.611], [5.309, -0.23, 21.22], [10.53, 1.514, 23.19], [10.56, -0.24, 21.234], [10.661, 6.699, 19.148], [8.298, 1.5, 17.376], [4.644, 5.504, 15.606], [8.75, 8.398, 11.938], [2.922, 7.962, 18.71], [0.948, 5.609, 15.822], [9.508, 5.647, 13.947], [5.589, 7.017, 13.934], [1.401, 9.769, 15.944], [8.097, 0.788, 13.902], [6.816, 0.478, 15.73], [7.301, 2.503, 13.071], [8.028, 8.624, 17.835], [8.459, 0.15, 11.656], [3.515, 7.014, 17.937], [2.712, 5.038, 17.032], [7.187, 9.092, 13.327], [9.951, 3.893, 15.555], [10.292, 8.366, 13.538], [0.979, 8.487, 16.009], [1.944, 1.973, 13.711], [1.373, 3.121, 17.116]]}, "run_times": ["melt and quench of 2 cells with the learned potential PET-MAD, 64 runs (164 atoms): 1,966 to 5,581 s each on 4 vCPUs (AMD EPYC, Intel Xeon).", "r²SCAN relaxation, 127 runs (164 atoms): 121 to 955 s each on 16 vCPUs (AMD EPYC, Intel Xeon).", "HSE06 single point, 4 runs (164 atoms): 541 to 671 s each on 16 vCPUs (AMD EPYC)."]}